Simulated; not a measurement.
{"material": "amorphous SiO₂/largely crystalline HfO₂ with an oxide layer of 50% Dy and 50% Pa", "family": "dipole layers between amorphous silica and largely crystalline hafnia", "design": {"dopant": "Dy", "codopant": "Pa", "share": 50}, "added_cations_1e14_per_cm2": {"Dy": 3.63, "Pa": 3.63}, "method": "Learned potentials made this structure. NEP89 quenched the two films, and PET-MAD relaxed them, and then, with every mass set to 25 u, melted the middle of the stack at 5000 K, held it at 3200 K for 4.5 ps, cooled it to 1400 K in 9 ps and then to 100 K, and relaxed it. r²SCAN in our DFT code at 500 eV (PAW, Γ point, dipole correction) then relaxed it for up to 12 steps, towards 0.12 eV/Å. Atoms tagged 0 stayed where the potentials put them, and those tagged 2 moved as one body. The undoped stacks' and crystalline oxides' values were calculated beforehand in our DFT code, with the same PAW files. A threshold shift is the vacuum step of a blank, which is the same stack with a layer of HfO₂, less this stack's. The learned potential is poor for open 4f shells, so it melted Y in place of Dy, and only the DFT relaxation tells the two apart. There Dy is trivalent, with its 4f electrons held in the core, so their levels are left out of the gap.", "check_against_measurements": "This method missed its check: for six elements, differences between mean shifts were 0.32 V off, where 0.25 was allowed and predicting no change gives 0.44. That supports a large change's direction, and not its size. The other quantities are unchecked. Measured with Dy alone, in other stacks: about −0.25 V from a 1 nm cap, of which an unknown share reached the interface (Van Elshocht et al., Journal of Vacuum Science and Technology B 27, 209, 2009). No measured shift was compared for Pa.", "limits": "There is no silicon channel, gate metal or fixed charge, and the layer was put at the interface by hand. The potentials have no explicit long-range electrostatics. PET-MAD's energies favour large dipoles more than r²SCAN's do, so it probably exaggerates differences between layers. The slab's free faces can set its gap. The melt's height is fixed by an assumed volume for each oxide, which the added thickness mostly repeats.", "note": "This is one small glass. Its step scatters from glass to glass by 0.6 to 1.2 V, depending on the layer, so only the mean of many is a prediction. A state's shares are as our DFT code divides it among the atoms, and another division would give other shares.", "caution": "Some of these results are doubtful; see the notes after them.", "zero_of_the_shifts": "The blank only adds HfO₂ to HfO₂, which should shift nothing, yet its vacuum step lies 0.26 ± 0.05 V from that of the stack with no layer, for an unknown cause. So the zero of these shifts is unsure by about that much, and those from the blank were mostly more negative than the measured ones. This layer's mean shift is negative from the blank and positive from the stack with no layer, so the calculation doesn't show which way it moves a threshold.", "threshold_shift_of_all_cells_V": {"mean": -0.192, "standard_error": 0.068, "cells": 128, "mean_from_the_stack_with_no_layer": 0.073}, "r2SCAN": {"vacuum_step_hafnia_less_silica_eV": -0.708, "slab_gap_eV": 2.366, "highest_filled_state_shares": {"O": 0.95, "Si": 0.0, "Hf": 0.05, "Pa": 0.0, "Dy": 0.0}, "lowest_empty_state_shares": {"O": 0.09, "Si": 0.0, "Hf": 0.0, "Pa": 0.9, "Dy": 0.0}, "threshold_shift_V": -0.909, "largest_force_left_eV_per_angstrom": 0.102, "dopants": {"Dy": {"effective_coordination_number": 5.81, "oxygen_bond_angstrom": 2.306, "share_of_its_oxygens_on_Si": 0.26, "share_of_its_oxygens_on_Hf": 0.65}, "Pa": {"effective_coordination_number": 4.96, "oxygen_bond_angstrom": 2.15, "share_of_its_oxygens_on_Si": 0.22, "share_of_its_oxygens_on_Hf": 0.5}}, "Si_O_Si_bridges": 44, "oxygens_on_one_Si": 8, "O_O_bonds": 0}, "structure_from_the_learned_potentials": {"cell_angstrom": [10.5, 10.5, 29.0], "elements": "O O O O Si O Si O O O O O Si O O Si Si Si O Si Si O O O Si O Si O O Si O O O Si O O O O O Si Si O O Si O O O O O Si Si O O O O O O Si Si O Si O O O Si Si O O Si O O Si O O Hf Hf O O O O O O O O O Hf Hf O Hf O Hf Hf Hf Hf O O Hf O Hf O O O O O O O O Hf Hf O Hf Hf Hf O O O Hf O O O O O O Hf O Hf O O O O O O Hf Hf O O O Hf O O O O Hf Hf O O O Pa Dy Dy O Dy O Pa O O O O Pa O O O O O O Pa O Dy", "tags": "101100001101111010111001000011101101111100010001011101000000111001010010112112121122211212111222212212111212222211222221211211111212212111122212111111111111111111111111", "positions_angstrom": [[4.079, 8.341, 10.05], [8.443, 6.073, 7.588], [7.262, 9.109, 13.754], [2.469, 9.357, 11.885], [9.724, 2.888, 8.069], [2.887, 0.908, 7.774], [4.263, 3.494, 6.742], [10.034, 6.24, 5.578], [0.751, 9.204, 9.91], [3.928, 0.821, 14.252], [4.219, 4.968, 6.075], [8.32, 6.144, 10.202], [3.552, 1.807, 8.968], [5.77, 6.418, 9.494], [1.074, 7.111, 11.335], [7.697, 0.242, 5.599], [2.129, 2.927, 11.59], [8.454, 5.959, 5.955], [6.932, 1.69, 10.779], [2.071, 5.858, 11.491], [6.292, 8.03, 13.108], [3.634, 6.554, 7.936], [2.22, 6.694, 5.772], [6.154, 5.133, 11.717], [1.938, 1.7, 6.687], [7.77, 4.581, 5.364], [6.352, 8.117, 5.858], [4.83, 7.526, 5.714], [7.584, 3.923, 9.36], [5.942, 0.525, 10.267], [6.111, 6.767, 14.138], [3.028, 2.708, 5.986], [8.911, 8.784, 8.722], [8.607, 5.18, 8.937], [8.655, 2.882, 6.882], [9.177, 1.916, 9.267], [4.956, 10.454, 11.418], [4.653, 8.397, 12.823], [2.716, 2.079, 10.327], [8.122, 2.655, 10.277], [7.491, 9.409, 8.242], [9.236, 10.458, 5.155], [0.541, 7.594, 7.673], [9.912, 2.476, 12.741], [6.641, 9.567, 5.126], [3.904, 3.24, 8.334], [10.012, 4.357, 8.704], [6.772, 9.828, 9.61], [6.643, 8.289, 7.441], [4.206, 6.822, 9.431], [6.788, 6.28, 10.763], [2.63, 5.864, 13.028], [7.672, 0.173, 7.233], [8.942, 3.133, 11.583], [0.144, 10.117, 7.44], [0.609, 8.67, 5.272], [5.844, 3.1, 6.57], [0.024, 8.908, 8.521], [0.727, 7.261, 6.072], [7.322, 1.73, 5.047], [0.962, 8.75, 11.471], [1.438, 4.386, 11.204], [3.37, 5.934, 10.507], [1.306, 0.767, 5.515], [0.179, 10.134, 5.81], [4.021, 9.136, 11.466], [0.671, 2.4, 7.488], [10.344, 9.271, 12.48], [3.73, 6.478, 6.339], [7.495, 7.1, 5.313], [4.966, 1.101, 9.155], [7.357, 3.101, 5.953], [8.062, 9.958, 16.146], [0.388, 10.24, 17.837], [7.504, 6.968, 23.525], [0.715, 3.466, 19.727], [4.129, 6.962, 18.694], [8.651, 1.718, 23.953], [1.205, 5.918, 16.185], [8.978, 3.47, 22.14], [1.78, 8.262, 14.553], [10.342, 8.872, 20.322], [3.401, 5.215, 23.95], [1.004, 3.466, 21.947], [0.965, 8.718, 23.906], [0.96, 10.468, 19.735], [3.772, 1.305, 18.783], [8.653, 8.716, 23.953], [7.551, 0.934, 17.351], [6.252, 3.47, 21.94], [9.674, 7.089, 19.62], [0.502, 1.449, 16.711], [8.565, 4.602, 17.798], [7.504, 3.468, 23.526], [3.407, 8.722, 23.949], [6.211, 8.72, 23.894], [4.843, 8.72, 22.42], [10.422, 1.667, 20.348], [10.095, 8.719, 22.431], [3.406, 1.719, 23.949], [9.092, 1.961, 16.395], [3.723, 3.468, 22.132], [7.431, 2.919, 18.401], [3.74, 4.66, 15.25], [0.98, 7.176, 18.614], [3.727, 6.969, 22.14], [1.816, 1.876, 18.706], [4.843, 1.72, 22.42], [7.507, 10.467, 23.526], [0.962, 1.72, 23.908], [10.094, 1.719, 22.432], [2.256, 3.467, 23.53], [4.465, 8.888, 17.951], [7.248, 5.292, 19.234], [8.976, 6.972, 22.135], [6.206, 5.219, 23.897], [2.256, 6.968, 23.531], [6.253, 6.967, 21.938], [1.006, 6.971, 21.946], [7.811, 8.078, 20.035], [3.726, 10.471, 22.133], [4.98, 5.17, 20.328], [9.018, 1.312, 13.448], [2.261, 10.468, 23.532], [5.184, 8.731, 20.259], [6.033, 6.862, 19.741], [2.935, 10.025, 19.32], [5.836, 3.43, 14.002], [4.992, 1.859, 20.314], [0.959, 5.223, 23.898], [5.727, 0.094, 18.417], [8.649, 5.221, 23.95], [4.84, 5.218, 22.422], [5.925, 3.553, 19.586], [6.21, 1.721, 23.893], [4.596, 3.09, 17.989], [10.035, 5.167, 20.226], [9.292, 9.782, 14.16], [9.047, 6.733, 17.757], [8.979, 10.468, 22.14], [1.005, 10.467, 21.951], [6.254, 10.468, 21.94], [6.934, 9.869, 20.04], [10.09, 5.222, 22.426], [2.315, 4.568, 19.304], [2.769, 8.292, 16.906], [9.394, 8.01, 15.079], [2.521, 5.943, 17.814], [7.348, 7.856, 16.005], [1.499, 4.509, 14.61], [10.372, 3.668, 17.928], [0.456, 8.222, 16.542], [6.281, 7.875, 17.937], [3.285, 9.385, 14.883], [3.22, 3.291, 12.736], [0.408, 0.014, 15.281], [10.053, 3.626, 13.891], [8.29, 0.332, 19.077], [4.745, 5.004, 13.36], [6.808, 7.645, 11.626], [6.28, 1.847, 15.969], [5.083, 8.942, 15.904], [3.62, 0.569, 16.869], [7.88, 4.774, 16.018], [1.94, 2.626, 15.764], [4.249, 2.327, 15.662], [0.872, 2.051, 12.168], [7.897, 3.032, 14.793]]}, "structure_after_r2SCAN": {"cell_angstrom": [10.5, 10.5, 29.0], "elements": "O O O O Si O Si O O O O O Si O O Si Si Si O Si Si O O O Si O Si O O Si O O O Si O O O O O Si Si O O Si O O O O O Si Si O O O O O O Si Si O Si O O O Si Si O O Si O O Si O O Hf Hf O O O O O O O O O Hf Hf O Hf O Hf Hf Hf Hf O O Hf O Hf O O O O O O O O Hf Hf O Hf Hf Hf O O O Hf O O O O O O Hf O Hf O O O O O O Hf Hf O O O Hf O O O O Hf Hf O O O Pa Dy Dy O Dy O Pa O O O O Pa O O O O O O Pa O Dy", "tags": "101100001101111010111001000011101101111100010001011101000000111001010010112112121122211212111222212212111212222211222221211211111212212111122212111111111111111111111111", "positions_angstrom": [[4.131, 8.217, 10.094], [8.443, 6.073, 7.588], [7.349, 8.877, 13.747], [2.504, 9.244, 11.879], [9.724, 2.888, 8.069], [2.887, 0.908, 7.774], [4.263, 3.494, 6.742], [10.034, 6.24, 5.578], [0.799, 9.118, 9.898], [4.008, 0.566, 14.182], [4.219, 4.968, 6.075], [8.336, 6.101, 10.212], [3.603, 1.783, 8.939], [5.8, 6.291, 9.443], [1.187, 6.969, 11.292], [7.697, 0.242, 5.599], [2.142, 2.765, 11.58], [8.454, 5.959, 5.955], [6.898, 1.678, 10.76], [2.165, 5.709, 11.46], [6.313, 7.882, 13.089], [3.634, 6.554, 7.936], [2.22, 6.694, 5.772], [6.191, 4.994, 11.69], [1.938, 1.7, 6.687], [7.77, 4.581, 5.364], [6.352, 8.117, 5.858], [4.83, 7.526, 5.714], [7.592, 3.897, 9.353], [5.936, 0.491, 10.246], [6.151, 6.548, 14.036], [3.028, 2.708, 5.986], [8.915, 8.787, 8.717], [8.608, 5.165, 8.928], [8.655, 2.882, 6.882], [9.176, 1.896, 9.249], [4.942, 10.404, 11.377], [4.702, 8.348, 12.854], [2.824, 2.001, 10.331], [8.114, 2.616, 10.263], [7.491, 9.409, 8.242], [9.236, 10.458, 5.155], [0.541, 7.594, 7.673], [9.931, 2.232, 12.653], [6.641, 9.567, 5.126], [3.904, 3.24, 8.334], [10.012, 4.357, 8.704], [6.789, 9.797, 9.624], [6.643, 8.289, 7.441], [4.244, 6.727, 9.422], [6.789, 6.169, 10.737], [2.783, 5.682, 12.974], [7.672, 0.173, 7.233], [8.939, 3.017, 11.594], [0.144, 10.117, 7.44], [0.609, 8.67, 5.272], [5.844, 3.1, 6.57], [0.024, 8.908, 8.521], [0.727, 7.261, 6.072], [7.322, 1.73, 5.047], [1.034, 8.602, 11.434], [1.48, 4.246, 11.22], [3.434, 5.762, 10.447], [1.306, 0.767, 5.515], [0.179, 10.134, 5.81], [4.061, 9.056, 11.483], [0.671, 2.4, 7.488], [10.382, 9.044, 12.426], [3.73, 6.478, 6.339], [7.495, 7.1, 5.313], [5.012, 1.06, 9.084], [7.357, 3.101, 5.953], [8.26, 9.521, 16.112], [0.594, 9.868, 17.702], [7.768, 6.476, 23.381], [0.954, 2.99, 19.608], [4.405, 6.442, 18.53], [8.916, 1.226, 23.809], [1.306, 5.547, 16.062], [9.242, 2.978, 21.996], [1.905, 7.984, 14.517], [10.588, 8.401, 20.17], [3.665, 4.723, 23.806], [1.268, 2.974, 21.803], [1.229, 8.226, 23.761], [1.2, 10.006, 19.599], [4.016, 0.836, 18.652], [8.917, 8.224, 23.809], [7.681, 0.537, 17.219], [6.516, 2.978, 21.796], [9.892, 6.622, 19.508], [0.63, 1.129, 16.628], [8.794, 4.174, 17.678], [7.768, 2.976, 23.382], [3.671, 8.23, 23.805], [6.475, 8.228, 23.75], [5.107, 8.228, 22.276], [10.647, 1.178, 20.212], [10.359, 8.227, 22.287], [3.67, 1.227, 23.805], [9.199, 1.544, 16.206], [3.987, 2.976, 21.988], [7.624, 2.513, 18.226], [3.864, 4.408, 15.217], [1.182, 6.708, 18.483], [3.992, 6.477, 21.996], [2.093, 1.424, 18.689], [5.107, 1.228, 22.275], [7.771, 9.975, 23.382], [1.226, 1.228, 23.764], [10.359, 1.227, 22.288], [2.521, 2.975, 23.386], [4.677, 8.395, 17.879], [7.53, 4.836, 19.152], [9.24, 6.48, 21.991], [6.471, 4.727, 23.753], [2.521, 6.476, 23.386], [6.518, 6.475, 21.794], [1.27, 6.479, 21.802], [8.053, 7.636, 19.91], [3.991, 9.979, 21.989], [5.227, 4.688, 20.185], [9.058, 1.032, 13.306], [2.526, 9.976, 23.387], [5.416, 8.248, 20.115], [6.284, 6.387, 19.614], [3.188, 9.542, 19.145], [5.856, 3.174, 13.974], [5.262, 1.377, 20.166], [1.223, 4.731, 23.754], [5.908, -0.374, 18.258], [8.913, 4.729, 23.805], [5.104, 4.726, 22.278], [6.181, 3.089, 19.489], [6.475, 1.229, 23.749], [4.819, 2.6, 17.821], [10.271, 4.68, 20.072], [9.404, 9.509, 14.133], [9.27, 6.303, 17.63], [9.244, 9.976, 21.996], [1.269, 9.975, 21.806], [6.518, 9.976, 21.796], [7.163, 9.41, 19.886], [10.355, 4.73, 22.281], [2.49, 4.12, 19.033], [2.944, 7.815, 16.85], [9.535, 7.663, 14.915], [2.73, 5.583, 17.631], [7.504, 7.462, 15.874], [1.59, 4.14, 14.482], [10.527, 3.058, 17.816], [0.56, 7.782, 16.434], [6.529, 7.435, 17.828], [3.378, 9.13, 14.925], [3.15, 3.088, 12.815], [0.546, -0.266, 15.153], [10.134, 3.309, 13.858], [8.447, -0.021, 18.956], [4.823, 4.79, 13.345], [6.741, 7.541, 11.576], [6.425, 1.444, 15.818], [5.202, 8.542, 15.836], [3.734, 0.221, 16.697], [8.018, 4.409, 15.94], [2.062, 2.33, 15.71], [4.394, 2.029, 15.57], [0.87, 1.842, 12.014], [7.957, 2.67, 14.696]]}, "notes_on_the_results": {"known_limit": "Where our DFT code holds a lanthanide's 4f shell in the core, it uses pslibrary's PAW files with an added f projector. That projector was set by agreement with VASP, so a repeat in VASP isn't wholly independent. "}, "run_times": ["melt and quench of 2 cells with the learned potential PET-MAD, 64 runs (168 atoms): 2,068 to 5,717 s each on 4 vCPUs (AMD EPYC, Intel Xeon).", "r²SCAN relaxation in our DFT code, 128 runs (168 atoms): 324 to 1,745 s each on 16 vCPUs (AMD EPYC, Intel Xeon).", "HSE06 single point in our DFT code, 4 runs (168 atoms): 558 to 1,203 s each on 16 vCPUs (AMD EPYC, Intel Xeon)."]}